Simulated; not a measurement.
{"formula": "GdB12", "space_group": "Fm-3m", "property": "electric field gradients and quadrupole couplings", "method": {"name": "r²SCAN", "program": "dft", "known_error": "In our tests on 74 crystals, none a known magnet or with a U, 83 quadrupole couplings lay typically 10% from the measured ones, but small ones can be far off, and in four salts with nearly degenerate d orbitals Fe's Mössbauer splittings were mostly 1.6 to 3 times too large."}, "notes": ["The gradients are for atoms at rest. Vzz is the tensor's principal value of largest size. A coupling is the size of eQVzz/h, for the isotope's tabulated quadrupole moment Q (Stone, IAEA, INDC(NDS)-0833, 2021).", "Spin–orbit coupling is left out, which can move the gradients at and beside Gd. In our tests it moved some heavy elements' by next to nothing, and Bi's in Bi₂Se₃ by over half.", "The gradients are those of the magnetic state, whose order, uneven filling of the orbitals or slight distortion can give a site a gradient or an asymmetry that the structure's symmetry forbids. Where it makes a site's atoms differ, the largest is given. An NQR line leaves out the hyperfine field of that order, which would split it.", "The remaining notes are on the crystal's structure and ground state.", "r²SCAN can choose the wrong magnetic order in a metal."], "caution": "Some of these results are doubtful; see the notes after them.", "structure": {"cell": {"a": 7.509}, "sites": [["Gd", "4a", 0, 0, 0], ["B", "48i", 0.5, 0.1688, 0.1688]], "relaxed_in": "r²SCAN", "starting_structure": "a calculated one from the Materials Project"}, "values": {"sites": {"Gd": {"Vzz_1e21_V_per_m2": null}, "B": {"Vzz_1e21_V_per_m2": 1.1, "asymmetry": 0.91, "Vzz_axis": "along ⟨110⟩", "isotope": "11B", "quadrupole_coupling_size_MHz": 1.08, "highest_NQR_line_MHz": 0.608}}}, "ground_state": {"method": "r²SCAN", "program": "dft", "energy_above_hull_meV_per_atom": 14, "magnetic_order": "antiferromagnetic"}, "notes_on_the_results": {"notes": ["In 10²¹ V/m², Vzz comes out as −0.04 (asymmetry 0.00) at Gd. That isn't given as a value, since it changes much with the k-points.", "By Löwdin's projections, B's p orbital along the axis of Vzz holds 0.72 electrons, and the two across it 0.82 each on average. These counts move charge from anions to cations, so they compare only between sites with like neighbours, and to about 0.03 electron. In our tests an imbalance of under 0.2 electron followed the gradient poorly.", "Where the asymmetry is near 1, Vzz's sign and axis say little."]}, "run_times": {"this_property": ["r²SCAN single point with electric field gradients, 2 runs (26 atoms, spin-polarised): 11 s (500 k-points) and 11 s (256 k-points) on 16 vCPUs (AMD EPYC).", "r²SCAN single point (26 atoms, 500 k-points, spin-polarised): 17 s on 16 vCPUs (AMD EPYC).", "Together these used 10 vCPU-minutes."]}}